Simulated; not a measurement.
{"formula": "MnSnSe4", "space_group": "P2/m", "property": "lattice thermal conductivity", "of": {"temperature_K": 600}, "method": {"name": "the phonons' Boltzmann equation with three-phonon, four-phonon and isotope scattering but none by electrons or spins, and wave-like tunnelling between branches, on forces from r²SCAN+rVV10", "program": "The DFT code, phono3py 4.13 and FourPhonon 1.3, with our own scripts for the force constants", "known_error": "In our test on six metals, against the lattice's part in published calculations that have the electrons' scattering, three came within 15% and three were about 2 to 4 times too high, and four carbides and nitrides that we checked for their high values were 4 to 9 times too high."}, "notes": ["The crystal is taken as perfectly ordered, and any mixing of its elements on one kind of site, as in a solid solution, would usually lower the conductivity, and greatly if their masses differ widely.", "The conductivity is a mean over directions, for the perfect lattice as it is at 0 K, whether or not that survives to this temperature.", "The force constants were fitted to the forces in 118 randomly displaced supercells, without the long-range forces of Born charges, which need a gap.", "Across weak bonds the value is the least sure: in three layered crystals, other random supercells moved it by 11 to 24%, and the ratio of the best direction to the worst by up to 37%.", "The forces are those of the antiferromagnetic state that was calculated, at 0 K. Heat that the spins carry is left out, and so is their scattering of phonons. That scattering would lower the lattice's part, above all where the spins are disordered.", "The strongest bonds set the cubic forces' share, which says little of a loosely held atom.", "The carriers' medians are weighted by the heat that each mode carries, and that of the free path needn't be the product of the other two. These medians follow whichever modes still carry the heat, so more scattering can raise them.", "The carriers' speed along a direction is only its part that way, and the figures that name no direction are of the mean.", "Branches are counted from the lowest at each wavevector.", "The phonons' mesh has 2,057 wavevectors, and a listed mode's share of the heat is that of all its equivalent wavevectors together. The modes nearest Γ also stand for the longer waves that the mesh misses, so their shares, and those of the lowest frequencies, depend on the mesh.", "Tunnelling between branches is in the conductivity, and is left out of the shares of the heat and of the medians.", "An element's sites are numbered in the order in which the structure lists them.", "The heat capacity and the diffusivity too are the vibrations' alone.", "The supercells' electrons are smeared by 0.2 eV, which weakens any anomaly that comes from the Fermi surface.", "Wavevectors q are in the reciprocal axes of the conventional cell.", "The values leave out spin–orbit coupling.", "The remaining notes are on the crystal's structure and ground state.", "Without a U, r²SCAN+rVV10 can turn an insulating sulfide or selenide with moments into a metal, as r²SCAN did GaV₄S₈ in our tests, though most such metals had no gap in HSE06 either.", "r²SCAN+rVV10 can give a metal moments that are too large, or that the real one lacks, and can choose the wrong order."], "values": {"conductivity_W_per_m_K": 4.2, "conductivity_by_axis_W_per_m_K": {"a": 5.6, "b": 6.2, "c": 1.2}, "principal_conductivities_W_per_m_K": [0.74, 5.6, 6.2], "isotopically_pure_conductivity_W_per_m_K": 4.2, "conductivity_in_100_nm_grains_W_per_m_K": 3.0, "conductivity_by_axis_within_one_100_nm_grain_W_per_m_K": {"a": 3.9, "b": 4.7, "c": 0.82}, "frequency_below_which_heat_is_carried_in_100_nm_grains_cm-1": {"50%": 57, "90%": 102}, "percent_of_heat_by_the_lowest_three_branches_in_100_nm_grains": 71, "lattice_thermal_diffusivity_mm2_per_s": 2.5, "isochoric_heat_capacity_MJ_per_m3_K": 1.7, "heat_carriers": {"median_free_path_nm": 30, "median_speed_km_per_s": 2.3, "median_lifetime_ps": 11, "percent_of_heat_capacity_that_carries_half_the_heat": 2.0}, "heat_carriers_along_the_best_direction": {"median_speed_km_per_s": 2.0, "median_lifetime_ps": 9.3, "percent_of_heat_capacity_that_carries_half_the_heat": 1.7}, "heat_carriers_along_the_worst_direction": {"median_speed_km_per_s": 1.2, "median_lifetime_ps": 26, "percent_of_heat_capacity_that_carries_half_the_heat": 0.18}, "frequency_below_which_heat_is_carried_cm-1": {"50%": 48, "90%": 96}, "percent_of_heat_by_frequency_cm-1": {"0 to 20": 10, "20 to 40": 28, "40 to 60": 25, "60 to 80": 17, "80 to 100": 11, "100 to 120": 4, "over 120": 4}, "percent_of_heat_by_branch": {"1": 13, "2": 28, "3": 37, "4": 10, "5": 7, "6": 2, "7 to 18": 4}, "modes_that_carry_the_most_heat": [{"branch": 3, "at": "q = (1/11, 0, 0)", "equivalent_wavevectors": 2, "frequency_cm-1": 21, "speed_km_per_s": 4.3, "lifetime_ps": 86, "percent_of_heat": 2.0}, {"branch": 3, "at": "q = (1/11, 0, −1/11)", "equivalent_wavevectors": 2, "frequency_cm-1": 21, "speed_km_per_s": 4.2, "lifetime_ps": 80, "percent_of_heat": 1.9}, {"branch": 3, "at": "q = (0, 1/17, 1/11)", "equivalent_wavevectors": 4, "frequency_cm-1": 24, "speed_km_per_s": 3.9, "lifetime_ps": 41, "percent_of_heat": 1.5}, {"branch": 3, "at": "q = (0, 1/17, 0)", "equivalent_wavevectors": 2, "frequency_cm-1": 22, "speed_km_per_s": 4.2, "lifetime_ps": 47, "percent_of_heat": 1.2}, {"branch": 3, "at": "q = (1/11, 1/17, 0)", "equivalent_wavevectors": 4, "frequency_cm-1": 30, "speed_km_per_s": 4.2, "lifetime_ps": 25, "percent_of_heat": 1.0}, {"branch": 3, "at": "q = (1/11, 1/17, −1/11)", "equivalent_wavevectors": 4, "frequency_cm-1": 31, "speed_km_per_s": 4.1, "lifetime_ps": 25, "percent_of_heat": 1.0}, {"branch": 3, "at": "q = (0, 0, 1/11)", "equivalent_wavevectors": 2, "frequency_cm-1": 12, "speed_km_per_s": 2.3, "lifetime_ps": 140, "percent_of_heat": 0.9}, {"branch": 2, "at": "q = (0, 1/17, 1/11)", "equivalent_wavevectors": 4, "frequency_cm-1": 14, "speed_km_per_s": 2.4, "lifetime_ps": 57, "percent_of_heat": 0.8}], "heat_capacity_weighted_anharmonic_linewidth_percent_of_frequency": 2.5, "cubic_forces_at_classical_thermal_displacements_percent_of_harmonic": 29, "four_phonon_percent_of_heat_carrying_phonons_scattering": 10, "tunnelling_percent_of_conductivity": 2}, "structure": {"cell": {"a": 6.43, "b": 3.71, "c": 6.403, "beta": 108.77}, "sites": [["Mn", "1a", 0, 0, 0], ["Sn", "1e", 0.5, 0.5, 0], ["Se", "2m", 0.2333, 0, 0.7506], ["Se", "2n", 0.2207, 0.5, 0.2366]], "relaxed_in": "r²SCAN+rVV10", "starting_structure": "a calculated one from the Alexandria database"}, "ground_state": {"method": "r²SCAN+rVV10", "program": "dft", "energy_above_hull_meV_per_atom": 44, "magnetic_order": "antiferromagnetic"}, "notes_on_the_results": {"notes": ["The direction of the lowest principal value lies along the normal to a and b.", "In r²SCAN+rVV10 the crystal has no gap, or one of under 0.1 eV. Heat that electrons carry, which is most of a good metal's, is left out, and so is their scattering of phonons. In our test, InAs, InSb and black phosphorus, whose calculated gaps are under 0.1 eV, came within 13% of their measured conductivities. Cu, TiC and θ-TaN came within 15% of the lattice's part in published calculations that have that scattering, but W was 4 times as high. Al was about 2 to 3.5 times as high as published even without it. TiN, HfN, TaC and NbC, which were checked for their high values, were 4 to 9 times as high as published lattice parts.", "The conductivity would be 13% higher without four-phonon scattering, and 7% lower in the relaxation-time approximation.", "Our own correction for the longest sound waves, which phono3py's mesh samples poorly, gives 7% of the conductivity.", "The grains' walls are taken to scatter every phonon. The conductivity in grains includes 0.10 W/(m K) of tunnelling, which was calculated again with the walls' scattering added to the modes' widths. The values by axis within one grain include tunnelling.", "By the fitted force constants, the lowest optical mode at Γ is 76 cm⁻¹, with 58% of its kinetic energy on Se (36% on Se2 and 22% on Se1), 27% on Sn and 15% on Mn; and the lowest mode of the waves that double the cell, at q = (0, 0, 1/2), is 18 cm⁻¹, moving the atoms mostly along a, with 65% of its kinetic energy on Se (36% on Se2 and 29% on Se1), 24% on Sn and 12% on Mn. Under 40 cm⁻¹ the fit can be off by tens of cm⁻¹, and can hide a weak instability. A mode can be low because its atoms are heavy, so these shares needn't show which atom is held most loosely.", "A separate calculation of its harmonic spectrum, by frozen waves, found no imaginary mode at its own wavevectors."]}, "run_times": {"this_property": ["Drawing of randomly displaced supercells: 1 s on 4 vCPUs (AMD EPYC).", "r²SCAN+rVV10 single point, 122 runs (spin-polarised): from 34 s (36 atoms, 24 k-points) to 2.5 min (60 atoms, 36 k-points) on 16 vCPUs, summing to 2.4 h.", "phono3py and FourPhonon, phonon Boltzmann transport with three-phonon scattering and randomly sampled four-phonon processes, after a fit of force constants to given forces (6 atoms, 2,057 three-phonon q-points): 5.5 min on 16 vCPUs (Intel Xeon).", "Together these used 40 vCPU-hours."]}}